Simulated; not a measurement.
{"formula": "Zr3Ag", "space_group": "Imm2", "property": "relaxed structure and formation energy", "method": {"name": "r²SCAN", "program": "dft", "known_error": "On alloys and other crystals with few anions or none in our tests, it missed measured formation enthalpies by 0.05 eV per atom and volumes by 1.5% on average. Its competing phases and elements may have used any of our builds. Put on one zero, their energies agreed within 0.13 meV per atom in nine of ten, but about one magnetic run in fifty ended in another state."}, "notes": ["A learned potential took the relaxation's first steps, and DFT finished it. No distortion of lower symmetry was looked for, except any that an order of spins or orbitals brings, so the crystal may be unstable against one.", "The hull is built from a list of measured and predicted phases of these elements, in the same method. Most of those were relaxed by a learned potential and then loosely by DFT, which in a few left the potential's cell as it was.", "In our tests the cohesive energies of 22 transition metals missed by 0.4 eV per atom on average, and a compound carries its elements' errors in proportion.", "The states at the Fermi level are averaged over about 0.1 eV.", "A label such as Zr1 counts that element's sites, in the structure's order.", "The formation energy is relative to ω-Zr (lower in r²SCAN than its usual form) and fcc Ag."], "values": {"formation_energy_eV_per_atom": 0.016, "energy_above_hull_meV_per_atom": 89, "cohesive_energy_eV_per_atom": 4.97, "band_gap_eV": 0.0, "states_at_fermi_level_per_eV_per_atom": 1.04, "unenhanced_sommerfeld_coefficient_mJ_per_K2_per_mol_of_atoms": 2.45, "density_g_per_cm3": 7.32, "volume_Å3_per_atom": 21.65, "magnetic_order": "none", "dimensions_of_bonding": 3, "is_polar": true, "nearest_neighbours_Å": {"Zr–Ag": 2.91}, "neighbours": {"Zr1": "4 Ag (2 at 2.93 and 2 at 3.38 Å) and 8 Zr (2 at 3.12 and 6 at 3.20 Å) [anticuboctahedron]", "Zr2": "3 Ag (2 at 2.91 and 1 at 3.29 Å) and 9 Zr (1 at 3.12, 4 at 3.18 and 4 at 3.20 Å) [anticuboctahedron]", "Ag": "10 Zr (6 at 2.91 to 2.93 and 4 at 3.29 to 3.38 Å) and 2 Ag at 3.20 Å [anticuboctahedron]"}, "lowest_mixture_of_other_formulas": [{"formula": "Zr2Ag", "space_group": "I4/mmm", "share_of_atoms": 0.75, "formation_energy_eV_per_atom": -0.097, "structure_is_from": "the Materials Project"}, {"formula": "Zr", "share_of_atoms": 0.25}], "energy_above_that_mixture_meV_per_atom": 89}, "measured": ["Measured on Zr3Ag (P4/mmm): volume 20.78 Å³/atom (diffraction)."], "structure": {"cell": {"a": 3.205, "b": 9.969, "c": 5.422}, "sites": [["Zr", "2a", 0, 0, 0], ["Zr", "4d", 0, 0.2281, 0.3937], ["Ag", "2b", 0, 0.5, 0.0484]], "relaxed_in": "r²SCAN", "before_relaxation": {"source": "a calculated one from the Alexandria database", "space_group": "Imm2", "cell": {"a": 3.198, "b": 10.031, "c": 5.435}, "sites": [["Zr", "2a", 0, 0, 0], ["Zr", "4d", 0, 0.232, 0.392], ["Ag", "2b", 0, 0.5, 0.0414]]}}, "notes_on_the_results": {"notes": ["Another structure of this formula, one built by analogy with a form of Zr₃Au, in space group Pm-3n, lies 24 meV per atom below the crystal. That structure has a formation energy of −0.008 eV per atom and 21.3 Å³ per atom, and is listed with 8 atoms in its primitive cell. On its own mesh of k-points, that structure's gap is zero in r²SCAN.", "No lower state came from starting with parallel or opposed spins."]}, "run_times": {"relaxation_and_ground_state": ["The learned potential PET-MAD, first guess at the structure, which DFT may not use (4 atoms): 10 s on 4 vCPUs (Intel Xeon).", "r²SCAN single point, 13 runs: from 9 s (4 atoms, 432 k-points, light settings) to 30 s (8 atoms, 216 k-points, spin-polarised, light settings) on 4 vCPUs (AMD EPYC), summing to 3.8 min.", "r²SCAN single point, 2 runs (8 atoms, 216 k-points, spin-polarised, light settings): 15 to 22 s each on 16 vCPUs (AMD EPYC).", "r²SCAN relaxation (4 atoms, 432 k-points, 6 steps): 17 s on 4 vCPUs (AMD EPYC).", "r²SCAN relaxation (4 atoms, 3,000 k-points, 5 steps): 26 s on 16 vCPUs (AMD EPYC).", "r²SCAN single point with band energies (4 atoms, 480 k-points, bands at 372 k-points): 17 s on 4 vCPUs (AMD EPYC).", "Together these used 35 vCPU-minutes."]}}